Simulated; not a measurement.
{"formula": "LaPd2Al2", "space_group": "P4/nmm", "property": "optical response and colour of a metal", "method": {"name": "r²SCAN", "program": "dft", "known_error": "In our tests on 21 metals, its reflectance near 633 nm missed the measured one by 4 percentage points in the median, but by 19 to 28 in copper, TiN and AuAl₂, and in an earlier test by 38 in VN."}, "notes": ["The spectrum is that of independent particles, without local fields or spin–orbit coupling. The free electrons' damping isn't calculated, but taken as 0.1 eV. The transitions between bands are smeared by 0.1 eV, and their lifetimes, which would smooth peaks and dips, are left out.", "A reflectance is a flat surface's at normal incidence, and the colour is that of its mirror reflection in daylight. They and ε are means over polarisations. The film is free-standing and has that mean ε, and the sunlight is AM1.5G. The sphere is far smaller than the wavelength, and a value for a range is a mean over photon energy.", "r²SCAN misplaces the f levels of La, so the transitions from or to them are unreliable.", "The lowest plasmon is taken as the first energy at which ε₁ rises through zero with an ε₂ under 2, or under 5 if that zero is sharp. The strongest peak of energy loss can lie far higher. Over 8 eV ε₁ often grazes zero, so the plasmon can be many eV wide, and another zero could have counted. Its energy hasn't been tested against measurement."], "values": {"unscreened_plasma_energy_of_free_electrons_eV": 4.34, "least_unscreened_plasma_energy_over_polarisations_eV": 2.76, "polarisation_of_plasmon_and_onset": "across c", "lowest_plasmon_eV": 12.27, "interband_onset_eV": null, "reflectance_percent": {"450 nm": 49, "550 nm": 59, "633 nm": 66, "650 nm": 67}, "permittivity_at_633_nm": {"ε1": -9.2, "ε2": 11}, "interband_ε2": {"0.5 eV": 99, "0.75 eV": 53, "1 eV": 34, "1.25 eV": 26, "1.5 eV": 17, "2 eV": 11, "3 eV": 5.2, "5 eV": 6.1}, "plasmonic_quality_−ε1/ε2_at_633_nm": 0.81, "colour_CIELAB": {"L*": 82, "a*": -1, "b*": 10, "C*": 10}, "sunlight_absorbed_by_an_opaque_piece_percent": 34, "daylight_through_a_10_nm_film_percent": 38, "width_of_hyperbolic_range_eV": 0.0, "absorption_of_a_small_sphere_in_water_um2_per_um3": {"400 to 700 nm": 32, "700 to 1350 nm": 4.9}, "mean_interband_ε2_from_800_to_2500_nm": 40}, "structure": {"origin_choice": 2, "cell": {"a": 4.424, "c": 10.079}, "sites": [["La", "2c", 0.25, 0.25, 0.2478], ["Pd", "2a", 0.75, 0.25, 0], ["Pd", "2c", 0.25, 0.25, 0.6295], ["Al", "2b", 0.75, 0.25, 0.5], ["Al", "2c", 0.25, 0.25, 0.8795]], "relaxed_in": "r²SCAN", "starting_structure": "a calculated one from the Materials Project"}, "ground_state": {"method": "r²SCAN", "program": "dft", "energy_above_hull_meV_per_atom": 0, "magnetic_order": "none"}, "notes_on_the_results": {"notes": ["The free electrons' plasma energy is 4.34 eV (4.9 across c and 2.8 along c). The plasmon is given for light polarised across c, where the crystal conducts best. That polarisation's ε₁ first rises through zero at 3.17 eV, but with an ε₂ of 5.2 that is too damped to count as a plasmon. The lowest zero that is sharp, or has little loss, is the plasmon at 12.27 eV.", "Up to 8 eV, the mean ε₂ of the transitions between bands has a local peak of 8.4 at 3.8 eV. For light polarised across c, the ε₂ of the transitions between bands is already over 1 at 0.3 eV, the lowest energy that is looked at, so no onset is given. A clear window, in which it stays under 1 just above the plasmon, is looked for only where the plasmon lies under 5 eV.", "At 633 nm, depending on the polarisation, it reflects 64% across c and 70% along c, a contrast of 6 points.", "Between 0.5 and 5 eV, a small sphere of it in water absorbs with its most prominent peak at 2.86 eV, where its cross-section for each volume is 54 μm² per μm³ and ε is −2.8 + 5.0i for the polarisation that absorbs most. By 5 eV that cross-section has risen further, to 74. The sphere's plasmon needs ε₁ near −3.5 and a small ε₂.", "From 5.51 eV to 5.94 eV, ε₁ is negative for one polarisation and positive for another, and that is the widest of several such stretches. But to count as hyperbolic it has to be larger in size than ε₂ in both, and no such range is 0.05 eV wide. Within that stretch it comes nearest at 5.75 eV, where ε is 0.72 + 6.0i across c and −0.87 + 7.1i along c."]}, "run_times": {"this_property": ["r²SCAN single point with independent-particle optics (10 atoms, 294 k-points, 102 empty bands): 33 min on 4 vCPUs (Intel Xeon)."]}}